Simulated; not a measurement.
{"property": "migration barrier of a dopant or an impurity", "host": "C", "host_structure": "diamond-cubic", "guest": "Be", "defect": "interstitial Be", "charge": 2, "unpaired_electrons": 0, "choice_of_charge": "Only this charge was tried. It needn't be the stable one at a given Fermi level.", "definition": "The highest point of the lowest path that was found on which the guest can travel without end in at least one direction, counted from the defect's lowest form (a form is a relaxed local minimum), at a fixed charge and spin. As for diffusion in equilibrium, the path needn't pass through that form, though a guest that starts there has to get out of it first. The guest may take a host atom's site while that atom stays beside it (within 3.3 Å for the lowest form, unless the path has a lower one, and about 4.7 Å on the way, or 0.3 Å more in the larger cell). It leaves out the energy to form the defect, and any trapping at others.", "method": "Plane-wave PAW DFT in our DFT code, on the host's r²SCAN lattice, with the supercell fixed and all atoms free. Forms were relaxed from many starts and joined by climbing-image elastic bands, in r²SCAN at 420 eV, in 128 sites with one mean-value k-point. The search then went on from its low forms and hops in 432 sites with the Γ point. In all it took 48 relaxations and 20 bands in r²SCAN. r²SCAN's barrier is from single points on the deciding structures, at 520 eV with one mean-value k-point. HSE06's adds to each of those the change from r²SCAN to HSE06 in the 128-site cell, where both relaxed the forms and the bands. HSE06 had no search of its own. The barrier has no spin polarisation. Single points at 420 eV, with the searches' k-points, then tested the lowest form and the highest saddle against r²SCAN's triplet and, if that lay under 2.5 eV above, against a start with opposite spins. Warnings about magnetism can come from those. A charged cell has a uniform background, and no correction, which would nearly cancel in a barrier. There is no zero-point, thermal, spin–orbit or added dispersion term.", "known_errors": "Against measured barriers of interstitials, r²SCAN missed 13 in covalent semiconductors, mostly silicon, by 0.11 eV on average (at worst 0.75 too low); 5 of H, Li and He in TiO₂, SnO₂ and In₂O₃ by 0.42 eV on average (at worst 1.15 too low); and 10 loosely measured ones, most in nitrides, by 0.43 eV on average (at worst 1.15 too low). HSE06 did about as well. None was of a halogen or in HfO₂, ZrO₂ or Al₂O₃, and a measured barrier can include trapping or be along a harder direction. The search can miss a lower form or path. A second one, with other random starts and twice the effort, moved 3 of 97 barriers by over 0.1 eV. VASP, on the same structures, came within 0.02 eV of 18 r²SCAN barriers of closed-shell defects in hosts with a gap, on average, and 0.11 at worst.", "migration_barrier_eV": {"r2SCAN": 1.35, "HSE06": 1.41}, "r2SCAN_barrier_is_for_travel": "in all three dimensions", "directions": {"about": "These are r²SCAN's as relaxed, and those by extent count from form A. Directions and planes are in the conventional cell, and stand for their equivalents, which together may span more dimensions than one path does. All but the lowest had a lighter search, and so are upper bounds.", "r2SCAN_barriers_by_extent_of_travel_eV": {"in all three dimensions": 1.36}}, "path": {"about": "Structures and energies here are r²SCAN's as relaxed, before the final single points, and energies count from form A. A letter stands for all of a form's copies by symmetry, and a hop may be taken either way. Up to five of the lowest forms are listed, with those on the path. Other atoms than those named may lie well off their sites.", "forms": {"A": {"r2SCAN_energy_eV": 0.0, "is": "Be between the sites. Nearest to the guest are 4 C at 1.62 to 1.63 Å and 6 C at 1.84 to 1.85 Å."}}, "hops": [{"hop": 1, "between": ["A", "A"], "largest_moves": "Be by 1.5 Å", "r2SCAN_energies_along_it_eV": [0.0, 0.66, 1.36, 0.66, 0.0], "is_the_highest": true}], "a_sequence_of_hops_that_repeats": [1], "at_the_highest_saddle": "Nearest to the guest are 6 C at 1.60 Å."}, "r2SCAN_as_relaxed_by_sites_in_the_supercell_eV": {"128": 1.36, "432": 1.36, "128, for the larger cell's form and saddle": 1.36}, "structures": {"about": "The cells are the host's r²SCAN ones. The atoms are those within 4.5 Å of the guest, in Å from it, as r²SCAN relaxed them. The saddle needn't lie beside the lowest form.", "space_group": "Fd-3m (227)", "conventional_cell_ang": [[3.56, 0.0, 0.0], [0.0, 3.56, 0.0], [0.0, 0.0, 3.56]], "supercell_ang": [[0.0, 10.68, 10.68], [10.68, 0.0, 10.68], [10.68, 10.68, 0.0]], "lowest_form": ["Be 0.00 0.00 0.00", "C -0.94 0.94 -0.94", "C 0.94 -0.94 -0.94", "C 0.94 0.94 0.94", "C -0.94 -0.94 0.94", "C -1.84 0.00 0.00", "C 0.00 0.00 -1.84", "C 0.00 1.85 0.00", "C 0.00 -1.85 0.00", "C 1.85 0.00 0.00", "C 0.00 0.00 1.85", "C -2.69 0.90 0.90", "C -2.69 -0.90 -0.90", "C 0.90 2.69 -0.90", "C 0.90 0.90 -2.69", "C -0.90 2.69 0.90", "C -0.90 -0.90 -2.69", "C -0.90 0.90 2.69", "C -0.90 -2.69 -0.90", "C 2.69 0.90 -0.90", "C 0.90 -2.69 0.90", "C 2.69 -0.90 0.90", "C 0.90 -0.90 2.69", "C -1.78 1.78 1.78", "C 1.78 1.78 -1.78", "C -1.78 -1.78 -1.78", "C 1.78 -1.78 1.78", "C -1.81 1.81 -1.81", "C 1.81 -1.81 -1.80", "C 1.81 1.81 1.81", "C -1.80 -1.81 1.81", "C -0.89 2.68 -2.68", "C -2.68 0.89 -2.68", "C -2.68 2.68 -0.89", "C 0.89 -2.68 -2.68", "C 2.68 -0.89 -2.68", "C 2.68 2.68 0.89", "C -2.68 -0.89 2.68", "C -2.68 -2.68 0.89", "C 0.89 2.68 2.68", "C 2.68 -2.68 -0.89", "C -0.89 -2.68 2.68", "C 2.68 0.89 2.68", "C -3.57 0.00 -1.78", "C 0.00 3.57 -1.78", "C 0.00 1.79 -3.57", "C -3.57 1.79 0.00", "C -1.79 0.00 -3.57", "C -1.79 3.57 0.00", "C 1.79 0.00 -3.57", "C 0.00 -1.79 -3.57", "C 1.79 3.57 0.00", "C -3.57 0.00 1.79", "C -3.57 -1.79 0.00", "C 0.00 3.57 1.79", "C 0.00 -3.57 -1.78", "C -1.78 0.00 3.57", "C 3.57 0.00 -1.78", "C 3.57 1.79 0.00", "C -1.79 -3.57 0.00", "C 0.00 1.79 3.57", "C 3.57 -1.79 0.00", "C 1.79 -3.57 0.00", "C 0.00 -3.57 1.79", "C 3.57 0.00 1.79", "C 1.79 0.00 3.57", "C 0.00 -1.79 3.57"], "highest_saddle": ["Be 0.00 0.00 0.00", "C -0.48 -0.48 -1.46", "C -1.46 0.48 -0.48", "C 0.48 -1.46 -0.48", "C 0.48 0.48 1.46", "C -0.48 1.46 0.48", "C 1.46 -0.48 0.48", "C 1.33 1.33 -1.33", "C -1.33 -1.33 1.33", "C -0.45 -0.45 2.26", "C -0.45 -2.26 0.45", "C 2.26 0.45 -0.45", "C -2.26 -0.45 0.45", "C 0.45 2.26 -0.45", "C 0.45 0.45 -2.26", "C 2.26 -1.36 1.36", "C -1.36 -1.36 -2.26", "C -2.26 1.36 -1.36", "C -1.36 2.26 1.36", "C 1.36 1.36 2.26", "C 1.36 -2.26 -1.36", "C 1.34 -2.23 2.23", "C -1.34 2.23 -2.23", "C 2.23 2.23 1.34", "C -2.23 -2.23 -1.34", "C 2.23 -1.34 -2.23", "C -2.23 1.34 2.23", "C 1.34 3.13 0.45", "C -0.45 1.34 -3.13", "C 1.34 -0.45 -3.13", "C 3.13 -0.45 -1.34", "C 3.13 1.34 0.45", "C -3.13 -1.34 -0.45", "C 0.45 -3.13 1.34", "C 0.45 -1.34 3.13", "C -3.13 0.45 1.34", "C -1.34 -3.13 -0.45", "C -1.34 0.45 3.13", "C -0.45 3.13 -1.34", "C 2.23 2.23 -2.23", "C -2.23 -2.23 2.23", "C -0.45 -2.24 -3.13", "C 3.13 -2.24 0.45", "C -3.13 0.45 -2.24", "C -3.13 2.24 -0.44", "C -2.24 -0.45 -3.13", "C -2.24 3.13 0.45", "C 3.13 -0.45 2.24", "C -0.44 3.13 2.24", "C 2.24 0.45 3.13", "C 0.45 -3.13 -2.24", "C 0.45 2.24 3.13", "C 2.24 -3.13 -0.45", "C 1.34 -0.44 4.02", "C 1.34 -4.02 0.44", "C -0.44 1.34 4.02", "C -0.44 -4.02 -1.34", "C 4.02 -1.34 -0.44", "C -4.02 -0.44 -1.34", "C -4.02 1.34 0.44", "C -1.34 0.44 -4.02", "C -1.34 4.02 -0.44", "C 0.44 4.02 1.34", "C 4.02 0.44 1.34", "C 0.44 -1.34 -4.02"]}, "warnings_in_any_run_including_those_set_aside": {"cutoff_below_recommended": "The cutoff of 420 eV is below the recommended 500 eV.", "neb_end_point": "The last end point has a residual force of 0.114 eV/Å, so the barrier from this end point is underestimated.", "lost_moment": "An atom or the cell lost its initial magnetic moment."}, "run_times": ["a first look at one charge, with several r²SCAN relaxations side by side, in our DFT code (129 atoms): 52 s on 16 vCPUs (AMD EPYC).", "a stretch of the search, which is many r²SCAN relaxations and elastic bands, in our DFT code, 2 runs (129 to 433 atoms): 580 to 1,029 s each on 16 vCPUs (AMD EPYC).", "r²SCAN single point, in our DFT code, 2 runs (129 atoms): 11 to 13 s each on 16 vCPUs (AMD EPYC).", "r²SCAN single point, at the higher cutoff and on the finer mesh, in our DFT code, 2 runs (433 atoms): 57 to 65 s each on 16 vCPUs (AMD EPYC).", "relaxations in r²SCAN and then in HSE06, in our DFT code (129 atoms): 44 s on 16 vCPUs (AMD EPYC).", "elastic bands in r²SCAN and then in HSE06, with their ends' relaxations, in our DFT code (129 atoms): 125 s on 16 vCPUs (AMD EPYC).", "HSE06 single point, in our DFT code (129 atoms): 31 s on 16 vCPUs (AMD EPYC).", "r²SCAN single points that test a closed shell against spin-polarised states, in our DFT code, 3 runs (129 to 433 atoms): 25 to 177 s each on 16 vCPUs (AMD EPYC)."]}